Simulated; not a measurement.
{"formula": "CdZnSeS", "space_group": "P3m1", "property": "dielectric response", "method": {"name": "r²SCAN perturbation theory, at 0 K", "program": "dft", "known_error": "In our tests against measurements, in r²SCAN, electronic permittivities of main-group and closed-shell compounds were typically 4% too high (65 crystals), and static ones under 20 were 4% off (85, mostly measured at room temperature)."}, "notes": ["The indices and the reflectance, at normal incidence, hold well below the gap and above the vibrations, and the polarisability is by Clausius and Mossotti's relation. A single permittivity is a mean over directions, and the single index and the reflectance follow from the mean electronic permittivity. The principal indices are listed lowest first, and the birefringence is their spread.", "Tensors have x along a and y in the plane of a and b, and a Born tensor is that of the atom at its site's listed position, with a row for each direction of the field.", "The listed frequencies are harmonic, at Γ and transverse, with each degenerate set given once. Stability away from Γ wasn't calculated.", "The static permittivity is for a cell that keeps its shape, so it leaves out any part from a piezoelectric strain.", "The remaining notes are on the crystal's structure and ground state.", "The gap in r²SCAN is typically 20 to 30% too narrow, by our tests."], "caution": "Some of these results are doubtful; see the notes after them.", "values": {"static_permittivity": 9.18, "electronic_permittivity": 5.87, "ionic_permittivity": 3.31, "refractive_index": 2.42, "principal_refractive_indices": [2.414, 2.414, 2.441], "birefringence": 0.027, "reflectance_below_the_gap": 0.173, "electronic_polarisability_Å3_per_formula_unit": 14.2, "static_permittivity_tensor": [[9.07, 0, 0], [0, 9.07, 0], [0, 0, 9.4]], "electronic_permittivity_tensor": [[5.83, 0, 0], [0, 5.83, 0], [0, 0, 5.96]], "born_charges_e": [{"site": "Cd", "mean": 2.15, "tensor": [[2.05, 0, 0], [0, 2.05, 0], [0, 0, 2.36]]}, {"site": "Zn", "mean": 2.07, "tensor": [[2.1, 0, 0], [0, 2.1, 0], [0, 0, 2.01]]}, {"site": "Se", "mean": -2.03, "tensor": [[-2.09, 0, 0], [0, -2.09, 0], [0, 0, -1.91]]}, {"site": "S", "mean": -2.19, "tensor": [[-2.06, 0, 0], [0, -2.06, 0], [0, 0, -2.46]]}], "infrared_active_frequencies_cm-1": [48, 156, 188, 188, 250, 297], "permittivity_that_each_adds": [0.03, 0.19, 0.57, 1.24, 0.9, 0.39], "other_optical_frequencies_cm-1": [], "highest_polar_longitudinal_frequency_cm-1": 330}, "structure": {"cell": {"a": 4.074, "c": 6.691}, "sites": [["Cd", "1a", 0, 0, 0], ["Zn", "1b", "1/3", "2/3", 0.4852], ["Se", "1a", 0, 0, 0.6043], ["S", "1b", "1/3", "2/3", 0.1374]], "relaxed_in": "r²SCAN", "starting_structure": "a calculated one from the Open Quantum Materials Database"}, "ground_state": {"method": "r²SCAN", "program": "dft", "energy_above_hull_meV_per_atom": 41, "magnetic_order": "none"}, "notes_on_the_results": {"notes": ["The k-mesh may be coarse for the vibrations. It wasn't refined further, since a small error in their forces would change the static permittivity by under 4%.", "Of the 3.31 that the ions add to the mean permittivity, 1.24 comes from the vibration at 188 cm⁻¹ (kinetic energy 52% Zn and 48% Se), 0.90 from that at 250 cm⁻¹ (81% S and 18% Cd) and 0.57 from that at 188 cm⁻¹ (66% Se and 26% Zn). The lowest vibration that adds 0.1 or more is at 156 cm⁻¹ (54% Cd and 37% Zn), and adds 0.19. The polar vibrations' mean frequency, weighted by what each adds and taken over inverse squares, is 206 cm⁻¹. That leaves out those under 156 cm⁻¹, which together add only 0.03.", "The lowest optical vibration's kinetic energy is 43% Cd, 25% Zn and 25% Se, and the highest one's 81% S and 15% Zn."]}, "run_times": {"this_property": ["r²SCAN DFPT Γ-point phonons, permittivity and Born charges with their ground state (4 atoms, 196 k-points, further k-points of its own for the field's response): 59 s on 4 vCPUs (AMD EPYC)."]}}